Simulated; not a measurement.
{"formula": "CuSnF6", "space_group": "P-1", "property": "magnetic ordering temperature, exchange couplings and magnons", "method": {"name": "r²SCAN fit to collinear orders' energies, with a classical Monte Carlo", "program": "The DFT code and UppASD 6.0.2", "known_error": "Our tests had too few crystals with such spins to give its error."}, "notes": ["These values belong to the calculated collinear order, which may well not be the real one, and another order would have others.", "The couplings are from the energies of collinear orders, with the relaxed crystal held. 17 runs were made, in cells of up to 32 atoms. The k-meshes have 24 to 48 points.", "The Curie–Weiss temperature is much rougher than an ordering temperature, and can have the wrong sign where couplings compete.", "With the same couplings, quantum spins S would have mean-field and Curie–Weiss temperatures (S + 1)/S times as large as these classical ones.", "The values leave out spin–orbit coupling.", "The remaining notes are on the crystal's structure and ground state.", "r²SCAN can choose the wrong magnetic order, or give one to a crystal that really has none."], "caution": "Some of these results are doubtful; see the notes after them.", "structure": {"cell": {"a": 5.024, "b": 5.081, "c": 5.405, "alpha": 63.18, "beta": 89.67, "gamma": 62.09}, "sites": [["Cu", "1a", 0, 0, 0], ["Sn", "1f", 0.5, 0, 0.5], ["F", "2i", 0.1216, 0.1245, 0.2482], ["F", "2i", 0.2431, 0.1372, 0.7515], ["F", "2i", 0.4059, 0.4702, 0.2645]], "relaxed_in": "r²SCAN", "starting_structure": "a calculated one from the Materials Project"}, "values": {"neel_temperature_K": null}, "ground_state": {"method": "r²SCAN", "program": "dft", "energy_above_hull_meV_per_atom": 0, "magnetic_order": "antiferromagnetic", "kind_of_order_is_decided_in_this_method": false}, "notes_on_the_results": {"notes": ["This fit gave KCuF₃ five times its measured temperature, so with spins on Cu none of the figures below is given as a value.", "They are fitted to E = −Σ J e·e over pairs of unit vectors, so a positive J favours parallel spins. There are 7 couplings, out to 7.4 Å, which take in those of longer bonds. The fit misses the energies by 0.01 meV per spin, where those energies span 2.2 meV per spin. The spins are Cu 1.0 μB, by the orders' net moments. One of the orders lies 0.07 meV per spin below the calculated order.", "The chief couplings in meV, each with the first atom's number of such neighbours and how their spins lie: Cu–Cu −0.10 (2 at 5.02 Å, opposed), +0.17 (2 at 5.08 Å, parallel), +0.11 (2 at 5.21 Å, opposed), −0.52 (2 at 5.40 Å, opposed), +0.29 (2 at 5.50 Å, opposed), +0.27 (2 at 5.65 Å, parallel), −0.01 (2 at 7.36 Å, parallel).", "All of one atom's couplings add up to: Cu +1.30 meV. In such a sum each counts as positive where it favours this order. In the model, parallel spins lie 0.45 meV per spin above this order, with the structure held.", "Cooled in UppASD, the model ends in a spiral or canted state, 0.09 meV per spin below this order. That gain is 12.1% of the cooled state's energy. In that state the Cu–Cu pairs at 5.08 Å that are parallel in this order have a mean cosine of −0.14, and the Cu–Cu pairs at 5.50 Å that are opposed in this order have a mean cosine of +0.49.", "In a classical Monte Carlo (UppASD) the cooled state orders at 2.6 K, against 5.7 K in mean field. That state isn't the collinear order that was calculated. The Curie–Weiss temperature is +1.6 K.", "The remaining notes are on the crystal's structure and ground state.", "The crystal's relaxation began in space group R-3 with 8 atoms in the primitive cell, and didn't keep that symmetry.", "The magnetic order is undecided, since the lowest states are too close to rank with confidence.", "Without a U, the gap in r²SCAN of a compound with moments on an open d shell can be several times too narrow."]}, "run_times": {"this_property": ["r²SCAN single point, 17 runs (spin-polarised): from 7 s (16 atoms, 48 k-points) to 16 s (32 atoms, 24 k-points) on 16 vCPUs (AMD EPYC), summing to 3.4 min.", "UppASD, classical Heisenberg Monte Carlo temperature scan with the model's ground state (2 spins and 14 couplings per cell, supercells of some thousands of spins): 49 s on 16 vCPUs (AMD EPYC).", "Together these used 68 vCPU-minutes."]}}